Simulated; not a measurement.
{"formula": "Nb2MoSe6", "space_group": "C2/m", "property": "one free layer's structure and bands, and the energy to peel it off the crystal", "method": {"name": "r²SCAN+rVV10", "program": "dft", "known_error": "In our tests its exfoliation energies lay within the wide scatter of measurements for three crystals and 35% under the one measurement for a fourth, and of gapless layers only graphene has been compared, whose work function it put 0.3 eV too low."}, "notes": ["The layer's values leave out spin–orbit coupling.", "The shortest contact between the crystal's layers is Se–Se.", "The layer was relaxed with about 14 Å of vacuum between its images, keeping its symmetry, and wasn't tested for distortions or unstable vibrations. Its cell is converged to about 0.3% by its stress, with any steps made between relaxations in fixed cells.", "The space group and the ground state are the bulk crystal's, as are the sizes of the errors in the later notes, though their warnings about the method hold for the layer too."], "caution": "Some of these results are doubtful; see the notes after them.", "structure": {"free_layer": {"layer_group_in_its_standard_setting": "p-1", "cell": {"a": 3.434, "b": 9.022, "gamma": 100.99}, "columns": ["element", "x", "y", "height_Å"], "atoms": [["Nb", 0.3731, 0.705, -0.029], ["Nb", 0.6269, 0.295, 0.029], ["Mo", 0.0, 0.0, 0.0], ["Se", 0.8954, 0.7816, -1.781], ["Se", 0.5479, 0.0975, -1.735], ["Se", 0.2236, 0.4413, -1.466], ["Se", 0.7763, 0.5587, 1.466], ["Se", 0.4521, 0.9025, 1.735], ["Se", 0.1046, 0.2183, 1.781]], "relaxed_in": "r²SCAN+rVV10"}, "bulk_crystal": {"cell": {"a": 16.425, "b": 3.445, "c": 7.511, "beta": 111.13}, "sites": [["Nb", "4i", 0.353, 0, 0.7083], ["Mo", "2a", 0, 0, 0], ["Se", "4i", 0.1679, 0, 0.0633], ["Se", "4i", 0.1728, 0, 0.5691], ["Se", "4i", 0.4901, 0, 0.2492]], "relaxed_in": "r²SCAN+rVV10", "starting_structure": "a calculated one from the Alexandria database"}}, "values": {"exfoliation_energy_meV_per_Å2": 23.0, "exfoliation_energy_meV_per_atom": 79, "exfoliation_energy_from_a_better_stacking_meV_per_Å2": 24.6, "layer_band_gap_eV": 0.0, "layer_states_at_fermi_level_per_eV_per_atom": 0.26, "layer_band_overlap_eV": 0.1, "layer_work_function_eV": 5.45, "layer_magnetic_order": "none", "layer_thickness_between_outermost_nuclei_Å": 3.56, "layer_strain_when_freed_percent": {"least": -0.6, "greatest": -0.3}, "layer_spacing_in_the_crystal_Å": 6.46, "shortest_contact_between_layers_Å": 3.61}, "ground_state": {"method": "r²SCAN+rVV10", "program": "dft", "energy_above_hull_meV_per_atom": 76, "magnetic_order": "none"}, "notes_on_the_results": {"notes": ["By an estimate from runs of rigid layers, the crystal would gain 1.6 meV/Å² by sliding its layers to another stacking.", "The layer's bands overlap only slightly, and the method makes gaps too narrow, so the real layer may have one."]}, "run_times": {"this_property": ["r²SCAN+rVV10 single point, 13 runs (9 atoms): from 7 s (96 k-points, cell with vacuum) to 70 s (1,056 k-points) on 16 vCPUs, summing to 6.0 min.", "r²SCAN+rVV10 relaxation in a fixed cell, 5 runs (9 atoms, 96 k-points, cell with vacuum): from 11 s (5 steps) to 26 s (11 steps) on 16 vCPUs, summing to 1.7 min.", "r²SCAN+rVV10 single point with band energies, 3 runs (9 atoms, 96 k-points, cell with vacuum): from 12 s (bands at 198 k-points) to 15 s (bands at 60 k-points) on 16 vCPUs (AMD EPYC), summing to 40 s.", "Together these used 2.2 vCPU-hours."]}}